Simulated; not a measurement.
{"material": "amorphous Nb₀.₈Al₀.₂O₂.₃ on GaN", "family": "amorphous insulators on GaN and silicon carbide", "design": {"channel": "GaN", "host": "Nb", "guest": "Al", "share": 0.2, "nitrogen": 0}, "what": "one periodic stack of amorphous Nb₀.₈Al₀.₂O₂.₃ and GaN(0001), with two interfaces", "formula": "Al6Ga120Nb24H18N120O78", "method": "Quenched from the melt with the learned potential PET-MAD, and partly relaxed in r²SCAN with the channel's inner planes held. The barriers use this stack's line-up, HSE06 edges for the channel, and dielectric-dependent PBE0 edges for the vibrating glass. The channel is two mirrored halves, whose backs are capped with hydrogen and face each other across a gap.", "check_against_measurements": {"summary": "Barriers for holes were compared with 18 photoemission values from three groups, mostly of simple oxides on GaN. A change of insulator within one group's values was 0.63 eV off, against 1.03 eV for predicting no change, but among the metal oxides alone it was hardly better than predicting no change. Barriers for electrons failed the same check (1.6 eV off, no better than no change), and oxynitrides, the interface's own dipole and the other properties are unchecked.", "properties": {"barrier for holes": {"bar": "missed, with an error in a change of 0.63 eV, where 0.5 was allowed and predicting no change gives 1.03", "least_change_taken_as_resolved": "0.65 eV"}}, "failed": {"barrier for electrons": "an error in a change of 1.63 eV, against a bar of 0.50 and 1.60 for predicting no change"}}, "known_limit": "Against 12 measured cases on GaN and SiC, ten of this method's conduction edges were within about 0.8 eV, as often high as low. MgO's was about 3 eV too low, and that of an oxide of Al and Ti 1.5 eV too high. So a change in the barrier for electrons between insulators was no better than predicting none.", "caveats": ["By our own rule, a cell is partly crystallised if its cations' strongest Bragg peak is over half a perfect crystal's. Glassy ones have 0.15 to 0.4 of it, and some lie between.", "The hybrid's gaps of these glasses can miss those of real films by about 2 eV either way. Silica's is 9.9 eV against a measured 8.9 (Afanas'ev and Stesmans, 2000), and MgO's barriers on GaN are 2.3 eV for holes and 0.1 for electrons, against a measured 1.2 and 2.8 (Supardan and colleagues, 2019)."], "quench_ps": 13.8, "partly_crystallised": false, "strongest_bragg_peak_of_the_cations": 0.348, "barriers_ev": {"electrons": 0.564, "holes": 1.774}, "r2scan_gap_at_one_k_point_ev": 2.261, "largest_force_left_ev_angstrom": 0.071, "structure_from_learned_potential": {"lattice_angstrom": [[9.567, 5.524, 0.0], [-9.567, 5.524, 0.0], [0.0, 0.0, 46.914]], "sites_fractional": [["Ga", 0.998, 0.4981, 0.6006], ["Ga", 0.1654, 0.8347, 0.599], ["Ga", 0.0007, 0.0023, 0.5967], ["Ga", 0.1597, 0.3272, 0.5995], ["Ga", 0.3261, 0.6621, 0.5976], ["Ga", 0.3314, 0.1669, 0.5969], ["Ga", 0.4954, 0.4969, 0.5962], ["Ga", 0.663, 0.8314, 0.5973], ["Ga", 0.4963, 0.0002, 0.5983], ["Ga", 0.6655, 0.3368, 0.5989], ["Ga", 0.8346, 0.6708, 0.5995], ["Ga", 0.828, 0.1621, 0.6003], ["N", 0.1635, 0.6678, 0.5849], ["N", 0.3315, 0.9999, 0.5844], ["N", 0.1678, 0.1691, 0.5835], ["N", 0.327, 0.4955, 0.584], ["N", 0.4947, 0.8319, 0.5844], ["N", 0.499, 0.3332, 0.5837], ["N", 0.6649, 0.6653, 0.5847], ["N", 0.8303, 0.9966, 0.5843], ["N", 0.6632, 0.1686, 0.5854], ["N", 0.8334, 0.5023, 0.5859], ["N", 0.001, 0.8351, 0.5841], ["N", 0.9933, 0.3283, 0.5852], ["Ga", 0.1659, 0.6668, 0.5433], ["Ga", 0.3329, 0.9995, 0.5429], ["Ga", 0.1671, 0.1678, 0.5425], ["Ga", 0.3318, 0.4988, 0.5428], ["Ga", 0.499, 0.8331, 0.5429], ["Ga", 0.5003, 0.3331, 0.5425], ["Ga", 0.6672, 0.6668, 0.5429], ["Ga", 0.8331, 0.0001, 0.5429], ["Ga", 0.6667, 0.1672, 0.5435], ["Ga", 0.834, 0.5005, 0.5438], ["Ga", 0.0004, 0.8335, 0.5429], ["Ga", 0.999, 0.3325, 0.5438], ["N", 0.0, 0.5, 0.5291], ["N", 0.1667, 0.8333, 0.5291], ["N", 0.0, 0.0, 0.5291], ["N", 0.1667, 0.3333, 0.5291], ["N", 0.3333, 0.6667, 0.5291], ["N", 0.3333, 0.1667, 0.5291], ["N", 0.5, 0.5, 0.5291], ["N", 0.6667, 0.8333, 0.5291], ["N", 0.5, 0.0, 0.5291], ["N", 0.6667, 0.3333, 0.5291], ["N", 0.8333, 0.6667, 0.5291], ["N", 0.8333, 0.1667, 0.5291], ["Ga", 0.0, 0.5, 0.4873], ["Ga", 0.1667, 0.8333, 0.4873], ["Ga", 0.0, 0.0, 0.4873], ["Ga", 0.1667, 0.3333, 0.4873], ["Ga", 0.3333, 0.6667, 0.4873], ["Ga", 0.3333, 0.1667, 0.4873], ["Ga", 0.5, 0.5, 0.4873], ["Ga", 0.6667, 0.8333, 0.4873], ["Ga", 0.5, 0.0, 0.4873], ["Ga", 0.6667, 0.3333, 0.4873], ["Ga", 0.8333, 0.6667, 0.4873], ["Ga", 0.8333, 0.1667, 0.4873], ["N", 0.1667, 0.6667, 0.4737], ["N", 0.3333, 1.0, 0.4737], ["N", 0.1667, 0.1667, 0.4737], ["N", 0.3333, 0.5, 0.4737], ["N", 0.5, 0.8333, 0.4737], ["N", 0.5, 0.3333, 0.4737], ["N", 0.6667, 0.6667, 0.4737], ["N", 0.8333, 1.0, 0.4737], ["N", 0.6667, 0.1667, 0.4737], ["N", 0.8333, 0.5, 0.4737], ["N", 0.0, 0.8333, 0.4737], ["N", 1.0, 0.3333, 0.4737], ["Ga", 0.1667, 0.6667, 0.432], ["Ga", 0.3333, 1.0, 0.432], ["Ga", 0.1667, 0.1667, 0.432], ["Ga", 0.3333, 0.5, 0.432], ["Ga", 0.5, 0.8333, 0.432], ["Ga", 0.5, 0.3333, 0.432], ["Ga", 0.6667, 0.6667, 0.432], ["Ga", 0.8333, 1.0, 0.432], ["Ga", 0.6667, 0.1667, 0.432], ["Ga", 0.8333, 0.5, 0.432], ["Ga", 0.0, 0.8333, 0.432], ["Ga", 1.0, 0.3333, 0.432], ["N", 0.0, 0.5, 0.4183], ["N", 0.1667, 0.8333, 0.4183], ["N", 0.0, 0.0, 0.4183], ["N", 0.1667, 0.3333, 0.4183], ["N", 0.3333, 0.6667, 0.4183], ["N", 0.3333, 0.1667, 0.4183], ["N", 0.5, 0.5, 0.4183], ["N", 0.6667, 0.8333, 0.4183], ["N", 0.5, 0.0, 0.4183], ["N", 0.6667, 0.3333, 0.4183], ["N", 0.8333, 0.6667, 0.4183], ["N", 0.8333, 0.1667, 0.4183], ["Ga", 0.0, 0.5, 0.3766], ["Ga", 0.1667, 0.8333, 0.3766], ["Ga", 0.0, 0.0, 0.3766], ["Ga", 0.1667, 0.3333, 0.3766], ["Ga", 0.3333, 0.6667, 0.3766], ["Ga", 0.3333, 0.1667, 0.3766], ["Ga", 0.5, 0.5, 0.3766], ["Ga", 0.6667, 0.8333, 0.3766], ["Ga", 0.5, 0.0, 0.3766], ["Ga", 0.6667, 0.3333, 0.3766], ["Ga", 0.8333, 0.6667, 0.3766], ["Ga", 0.8333, 0.1667, 0.3766], ["N", 0.1667, 0.6667, 0.363], ["N", 0.3333, 1.0, 0.363], ["N", 0.1667, 0.1667, 0.363], ["N", 0.3333, 0.5, 0.363], ["N", 0.5, 0.8333, 0.363], ["N", 0.5, 0.3333, 0.363], ["N", 0.6667, 0.6667, 0.363], ["N", 0.8333, 1.0, 0.363], ["N", 0.6667, 0.1667, 0.363], ["N", 0.8333, 0.5, 0.363], ["N", 0.0, 0.8333, 0.363], ["N", 1.0, 0.3333, 0.363], ["H", 0.3333, 1.0, 0.3412], ["H", 0.1667, 0.1667, 0.3412], ["H", 0.3333, 0.5, 0.3412], ["H", 0.5, 0.8333, 0.3412], ["H", 0.6667, 0.6667, 0.3412], ["H", 0.6667, 0.1667, 0.3412], ["H", 0.8333, 0.5, 0.3412], ["H", 0.0, 0.8333, 0.3412], ["H", 1.0, 0.3333, 0.3412], ["Ga", 0.0055, 0.5047, 0.001], ["Ga", 0.1688, 0.8385, 0.0003], ["Ga", 0.0008, 0.0022, 0.9997], ["Ga", 0.1677, 0.3372, 0.0006], ["Ga", 0.3378, 0.6748, 0.9981], ["Ga", 0.3335, 0.1704, 0.9983], ["Ga", 0.505, 0.5037, 0.9997], ["Ga", 0.6689, 0.837, 0.9999], ["Ga", 0.5024, 0.0082, 0.0026], ["Ga", 0.6706, 0.3382, 0.9999], ["Ga", 0.836, 0.6723, 0.9997], ["Ga", 0.8343, 0.1715, 0.0011], ["N", 0.1711, 0.6715, 0.0133], ["N", 0.3329, 0.0065, 0.0142], ["N", 0.1668, 0.169, 0.0132], ["N", 0.3376, 0.5067, 0.012], ["N", 0.5036, 0.8387, 0.0135], ["N", 0.5015, 0.3345, 0.013], ["N", 0.6682, 0.6705, 0.014], ["N", 0.8349, 0.0047, 0.0134], ["N", 0.6691, 0.1733, 0.0146], ["N", 0.8375, 0.5056, 0.0134], ["N", 0.0023, 0.8367, 0.0137], ["N", 0.0028, 0.337, 0.0143], ["Ga", 0.1678, 0.6675, 0.0551], ["Ga", 0.3328, 0.0013, 0.0554], ["Ga", 0.1669, 0.1665, 0.0549], ["Ga", 0.3344, 0.5015, 0.0546], ["Ga", 0.5005, 0.8334, 0.0552], ["Ga", 0.4999, 0.3328, 0.0548], ["Ga", 0.667, 0.6671, 0.0553], ["Ga", 0.8336, 0.0005, 0.0551], ["Ga", 0.6672, 0.168, 0.0558], ["Ga", 0.8338, 0.5009, 0.0551], ["Ga", 0.0003, 0.8336, 0.0552], ["Ga", 0.0006, 0.3337, 0.0556], ["N", 0.0, 0.5, 0.069], ["N", 0.1667, 0.8333, 0.069], ["N", 0.0, 0.0, 0.069], ["N", 0.1667, 0.3333, 0.069], ["N", 0.3333, 0.6667, 0.069], ["N", 0.3333, 0.1667, 0.069], ["N", 0.5, 0.5, 0.069], ["N", 0.6667, 0.8333, 0.069], ["N", 0.5, 0.0, 0.069], ["N", 0.6667, 0.3333, 0.069], ["N", 0.8333, 0.6667, 0.069], ["N", 0.8333, 0.1667, 0.069], ["Ga", 0.0, 0.5, 0.1107], ["Ga", 0.1667, 0.8333, 0.1107], ["Ga", 0.0, 0.0, 0.1107], ["Ga", 0.1667, 0.3333, 0.1107], ["Ga", 0.3333, 0.6667, 0.1107], ["Ga", 0.3333, 0.1667, 0.1107], ["Ga", 0.5, 0.5, 0.1107], ["Ga", 0.6667, 0.8333, 0.1107], ["Ga", 0.5, 0.0, 0.1107], ["Ga", 0.6667, 0.3333, 0.1107], ["Ga", 0.8333, 0.6667, 0.1107], ["Ga", 0.8333, 0.1667, 0.1107], ["N", 0.1667, 0.6667, 0.1244], ["N", 0.3333, 1.0, 0.1244], ["N", 0.1667, 0.1667, 0.1244], ["N", 0.3333, 0.5, 0.1244], ["N", 0.5, 0.8333, 0.1244], ["N", 0.5, 0.3333, 0.1244], ["N", 0.6667, 0.6667, 0.1244], ["N", 0.8333, 1.0, 0.1244], ["N", 0.6667, 0.1667, 0.1244], ["N", 0.8333, 0.5, 0.1244], ["N", 0.0, 0.8333, 0.1244], ["N", 1.0, 0.3333, 0.1244], ["Ga", 0.1667, 0.6667, 0.1661], ["Ga", 0.3333, 1.0, 0.1661], ["Ga", 0.1667, 0.1667, 0.1661], ["Ga", 0.3333, 0.5, 0.1661], ["Ga", 0.5, 0.8333, 0.1661], ["Ga", 0.5, 0.3333, 0.1661], ["Ga", 0.6667, 0.6667, 0.1661], ["Ga", 0.8333, 1.0, 0.1661], ["Ga", 0.6667, 0.1667, 0.1661], ["Ga", 0.8333, 0.5, 0.1661], ["Ga", 0.0, 0.8333, 0.1661], ["Ga", 1.0, 0.3333, 0.1661], ["N", 0.0, 0.5, 0.1797], ["N", 0.1667, 0.8333, 0.1797], ["N", 0.0, 0.0, 0.1797], ["N", 0.1667, 0.3333, 0.1797], ["N", 0.3333, 0.6667, 0.1797], ["N", 0.3333, 0.1667, 0.1797], ["N", 0.5, 0.5, 0.1797], ["N", 0.6667, 0.8333, 0.1797], ["N", 0.5, 0.0, 0.1797], ["N", 0.6667, 0.3333, 0.1797], ["N", 0.8333, 0.6667, 0.1797], ["N", 0.8333, 0.1667, 0.1797], ["Ga", 0.0, 0.5, 0.2214], ["Ga", 0.1667, 0.8333, 0.2214], ["Ga", 0.0, 0.0, 0.2214], ["Ga", 0.1667, 0.3333, 0.2214], ["Ga", 0.3333, 0.6667, 0.2214], ["Ga", 0.3333, 0.1667, 0.2214], ["Ga", 0.5, 0.5, 0.2214], ["Ga", 0.6667, 0.8333, 0.2214], ["Ga", 0.5, 0.0, 0.2214], ["Ga", 0.6667, 0.3333, 0.2214], ["Ga", 0.8333, 0.6667, 0.2214], ["Ga", 0.8333, 0.1667, 0.2214], ["N", 0.1667, 0.6667, 0.2351], ["N", 0.3333, 1.0, 0.2351], ["N", 0.1667, 0.1667, 0.2351], ["N", 0.3333, 0.5, 0.2351], ["N", 0.5, 0.8333, 0.2351], ["N", 0.5, 0.3333, 0.2351], ["N", 0.6667, 0.6667, 0.2351], ["N", 0.8333, 1.0, 0.2351], ["N", 0.6667, 0.1667, 0.2351], ["N", 0.8333, 0.5, 0.2351], ["N", 0.0, 0.8333, 0.2351], ["N", 1.0, 0.3333, 0.2351], ["H", 0.3333, 1.0, 0.2568], ["H", 0.1667, 0.1667, 0.2568], ["H", 0.3333, 0.5, 0.2568], ["H", 0.5, 0.8333, 0.2568], ["H", 0.6667, 0.6667, 0.2568], ["H", 0.6667, 0.1667, 0.2568], ["H", 0.8333, 0.5, 0.2568], ["H", 0.0, 0.8333, 0.2568], ["H", 1.0, 0.3333, 0.2568], ["O", 0.0134, 0.1002, 0.8627], ["O", 0.8108, 0.6313, 0.86], ["Nb", 0.0362, 0.6666, 0.7816], ["Nb", 0.9994, 0.8297, 0.6646], ["O", 0.152, 0.1117, 0.7434], ["Nb", 0.2621, 0.5776, 0.7696], ["O", 0.3855, 0.7362, 0.7876], ["O", 0.6324, 0.2385, 0.7524], ["O", 0.1492, 0.6451, 0.7518], ["O", 0.7754, 0.9284, 0.9052], ["O", 0.2684, 0.5933, 0.8484], ["Nb", 0.0806, 0.1363, 0.6698], ["O", 0.603, 0.9627, 0.8034], ["O", 0.7858, 0.1105, 0.6369], ["O", 0.6123, 0.9315, 0.688], ["O", 0.0132, 0.4914, 0.9611], ["O", 0.3203, 0.6216, 0.637], ["O", 0.6468, 0.3657, 0.6381], ["O", 0.3181, 0.1921, 0.9589], ["Nb", 0.6209, 0.9133, 0.8854], ["O", 0.1797, 0.8663, 0.6387], ["O", 0.8238, 0.6814, 0.9605], ["O", 0.2952, 0.9034, 0.9053], ["O", 0.3556, 0.1763, 0.6364], ["O", 0.1568, 0.3801, 0.8795], ["Al", 0.4841, 0.647, 0.6492], ["O", 0.7383, 0.6684, 0.9127], ["Nb", 0.1917, 0.9947, 0.7667], ["Nb", 0.3634, 0.5235, 0.8755], ["Nb", 0.6242, 0.0988, 0.8279], ["O", 0.1914, 0.0215, 0.6796], ["O", 0.9943, 0.8686, 0.9015], ["O", 0.9601, 0.3584, 0.8463], ["Nb", 0.3471, 0.0016, 0.871], ["O", 0.863, 0.7179, 0.6372], ["O", 0.3818, 0.6285, 0.7341], ["O", 0.2389, 0.8576, 0.7923], ["Nb", 0.6658, 0.5016, 0.9355], ["Nb", 0.4275, 0.9344, 0.7799], ["O", 0.1766, 0.953, 0.8567], ["O", 0.4723, 0.0877, 0.8049], ["O", 0.434, 0.4241, 0.8581], ["Nb", 0.4598, 0.8149, 0.7095], ["O", 0.3392, 0.8647, 0.6912], ["Nb", 0.9777, 0.2393, 0.8744], ["Al", 0.1073, 0.0383, 0.8843], ["O", 0.1846, 0.3731, 0.7373], ["O", 0.4872, 0.9873, 0.6388], ["Nb", 0.8301, 0.8479, 0.9378], ["O", 0.8576, 0.5186, 0.7715], ["Nb", 0.085, 0.5514, 0.8414], ["O", 0.4235, 0.3898, 0.7407], ["O", 0.04, 0.0381, 0.6346], ["O", 0.511, 0.909, 0.7437], ["Nb", 0.7967, 0.3239, 0.7666], ["Nb", 0.9134, 0.6716, 0.8895], ["Nb", 0.339, 0.0033, 0.6653], ["O", 0.3576, 0.4535, 0.9125], ["Nb", 0.4981, 0.3353, 0.6602], ["O", 0.3548, 0.721, 0.9592], ["Al", 0.1561, 0.4798, 0.6526], ["O", 0.8437, 0.5052, 0.9164], ["O", 0.9946, 0.7215, 0.6912], ["O", 0.1689, 0.3354, 0.9611], ["O", 0.9874, 0.2087, 0.6896], ["O", 0.0182, 0.8211, 0.7676], ["O", 0.3041, 0.1575, 0.8892], ["O", 0.0968, 0.1491, 0.9141], ["O", 0.5144, 0.1875, 0.8593], ["O", 0.9005, 0.2773, 0.9076], ["O", 0.346, 0.0059, 0.7496], ["Al", 0.0469, 0.3481, 0.7134], ["O", 0.7385, 0.0839, 0.8607], ["O", 0.4875, 0.0259, 0.9638], ["O", 0.2799, 0.4288, 0.7888], ["O", 0.7658, 0.2461, 0.8055], ["O", 0.9206, 0.3273, 0.7385], ["O", 0.2715, 0.2936, 0.6852], ["O", 0.5387, 0.9436, 0.9146], ["O", 0.0177, 0.6628, 0.8215], ["O", 0.6153, 0.812, 0.6366], ["O", 0.945, 0.9538, 0.6834], ["O", 0.4888, 0.4981, 0.6363], ["O", 0.2672, 0.1566, 0.7908], ["Nb", 0.2489, 0.2764, 0.9345], ["Nb", 0.3635, 0.4641, 0.7067], ["O", 0.4627, 0.6509, 0.6861], ["O", 0.512, 0.7138, 0.8791], ["O", 0.1982, 0.8517, 0.9615], ["O", 0.528, 0.4614, 0.6905], ["Nb", 0.8673, 0.3594, 0.9405], ["Al", 0.6399, 0.976, 0.6515], ["Al", 0.4653, 0.2997, 0.8761], ["O", 0.4777, 0.1745, 0.6813], ["O", 0.8238, 0.2058, 0.9631], ["O", 0.6889, 0.8362, 0.9605], ["O", 0.9756, 0.9736, 0.9606], ["Nb", 0.3579, 0.8768, 0.943], ["O", 0.5319, 0.4928, 0.961], ["O", 0.1053, 0.5268, 0.7979], ["O", 0.1435, 0.3198, 0.6391], ["Nb", 0.2718, 0.2914, 0.7636], ["O", 0.7048, 0.3688, 0.9599], ["O", 0.0555, 0.6269, 0.8754], ["O", 0.4671, 0.935, 0.8561], ["O", 0.0271, 0.5032, 0.6381], ["O", 0.1802, 0.4792, 0.6903], ["O", 0.5595, 0.3779, 0.9071]]}, "structure_after_r2scan": {"lattice_angstrom": [[9.567, 5.524, 0.0], [-9.567, 5.524, 0.0], [0.0, 0.0, 46.914]], "sites_fractional": [["Ga", 0.9989, 0.4957, 0.6007], ["Ga", 0.1663, 0.8331, 0.5988], ["Ga", 0.0012, 1.0, 0.5963], ["Ga", 0.1601, 0.3247, 0.5993], ["Ga", 0.3268, 0.6598, 0.5978], ["Ga", 0.3322, 0.1651, 0.597], ["Ga", 0.4958, 0.4943, 0.5963], ["Ga", 0.6636, 0.8293, 0.5972], ["Ga", 0.4968, 0.9979, 0.5984], ["Ga", 0.6664, 0.335, 0.5987], ["Ga", 0.8353, 0.6687, 0.5991], ["Ga", 0.8282, 0.1597, 0.6004], ["N", 0.1644, 0.6659, 0.5852], ["N", 0.3324, 0.9984, 0.5846], ["N", 0.1685, 0.1671, 0.5835], ["N", 0.3277, 0.4936, 0.5841], ["N", 0.4952, 0.8299, 0.5846], ["N", 0.4997, 0.3313, 0.5838], ["N", 0.6653, 0.6633, 0.5848], ["N", 0.8309, 0.9947, 0.5844], ["N", 0.6636, 0.1664, 0.5856], ["N", 0.8344, 0.5004, 0.5859], ["N", 0.0019, 0.8331, 0.584], ["N", 0.9939, 0.3259, 0.5853], ["Ga", 0.166, 0.6665, 0.5433], ["Ga", 0.3332, 0.9995, 0.5429], ["Ga", 0.1673, 0.1678, 0.5424], ["Ga", 0.3319, 0.4986, 0.5427], ["Ga", 0.4989, 0.8329, 0.5429], ["Ga", 0.5003, 0.333, 0.5424], ["Ga", 0.6672, 0.6665, 0.5429], ["Ga", 0.8331, 0.9999, 0.5429], ["Ga", 0.6667, 0.167, 0.5435], ["Ga", 0.8342, 0.5003, 0.5437], ["Ga", 0.0005, 0.8332, 0.5428], ["Ga", 0.999, 0.3322, 0.5437], ["N", 0.0, 0.5, 0.5291], ["N", 0.1667, 0.8333, 0.5291], ["N", 0.0, 0.0, 0.5291], ["N", 0.1667, 0.3333, 0.5291], ["N", 0.3333, 0.6667, 0.5291], ["N", 0.3333, 0.1667, 0.5291], ["N", 0.5, 0.5, 0.5291], ["N", 0.6667, 0.8333, 0.5291], ["N", 0.5, 0.0, 0.5291], ["N", 0.6667, 0.3333, 0.5291], ["N", 0.8333, 0.6667, 0.5291], ["N", 0.8333, 0.1667, 0.5291], ["Ga", 0.0, 0.5, 0.4873], ["Ga", 0.1667, 0.8333, 0.4873], ["Ga", 0.0, 0.0, 0.4873], ["Ga", 0.1667, 0.3333, 0.4873], ["Ga", 0.3333, 0.6667, 0.4873], ["Ga", 0.3333, 0.1667, 0.4873], ["Ga", 0.5, 0.5, 0.4873], ["Ga", 0.6667, 0.8333, 0.4873], ["Ga", 0.5, 0.0, 0.4873], ["Ga", 0.6667, 0.3333, 0.4873], ["Ga", 0.8333, 0.6667, 0.4873], ["Ga", 0.8333, 0.1667, 0.4873], ["N", 0.1667, 0.6667, 0.4737], ["N", 0.3333, 1.0, 0.4737], ["N", 0.1667, 0.1667, 0.4737], ["N", 0.3333, 0.5, 0.4737], ["N", 0.5, 0.8333, 0.4737], ["N", 0.5, 0.3333, 0.4737], ["N", 0.6667, 0.6667, 0.4737], ["N", 0.8333, 1.0, 0.4737], ["N", 0.6667, 0.1667, 0.4737], ["N", 0.8333, 0.5, 0.4737], ["N", 0.0, 0.8333, 0.4737], ["N", 1.0, 0.3333, 0.4737], ["Ga", 0.1667, 0.6667, 0.432], ["Ga", 0.3333, 1.0, 0.432], ["Ga", 0.1667, 0.1667, 0.432], ["Ga", 0.3333, 0.5, 0.432], ["Ga", 0.5, 0.8333, 0.432], ["Ga", 0.5, 0.3333, 0.432], ["Ga", 0.6667, 0.6667, 0.432], ["Ga", 0.8333, 1.0, 0.432], ["Ga", 0.6667, 0.1667, 0.432], ["Ga", 0.8333, 0.5, 0.432], ["Ga", 0.0, 0.8333, 0.432], ["Ga", 1.0, 0.3333, 0.432], ["N", 0.0, 0.5, 0.4183], ["N", 0.1667, 0.8333, 0.4183], ["N", 0.0, 0.0, 0.4183], ["N", 0.1667, 0.3333, 0.4183], ["N", 0.3333, 0.6667, 0.4183], ["N", 0.3333, 0.1667, 0.4183], ["N", 0.5, 0.5, 0.4183], ["N", 0.6667, 0.8333, 0.4183], ["N", 0.5, 0.0, 0.4183], ["N", 0.6667, 0.3333, 0.4183], ["N", 0.8333, 0.6667, 0.4183], ["N", 0.8333, 0.1667, 0.4183], ["Ga", 0.0, 0.5, 0.3766], ["Ga", 0.1667, 0.8333, 0.3766], ["Ga", 0.0, 0.0, 0.3766], ["Ga", 0.1667, 0.3333, 0.3766], ["Ga", 0.3333, 0.6667, 0.3766], ["Ga", 0.3333, 0.1667, 0.3766], ["Ga", 0.5, 0.5, 0.3766], ["Ga", 0.6667, 0.8333, 0.3766], ["Ga", 0.5, 0.0, 0.3766], ["Ga", 0.6667, 0.3333, 0.3766], ["Ga", 0.8333, 0.6667, 0.3766], ["Ga", 0.8333, 0.1667, 0.3766], ["N", 0.1667, 0.6667, 0.363], ["N", 0.3333, 1.0, 0.363], ["N", 0.1667, 0.1667, 0.363], ["N", 0.3333, 0.5, 0.363], ["N", 0.5, 0.8333, 0.363], ["N", 0.5, 0.3333, 0.363], ["N", 0.6667, 0.6667, 0.363], ["N", 0.8333, 1.0, 0.363], ["N", 0.6667, 0.1667, 0.363], ["N", 0.8333, 0.5, 0.363], ["N", 0.0, 0.8333, 0.363], ["N", 1.0, 0.3333, 0.363], ["H", 0.3333, 1.0, 0.3412], ["H", 0.1667, 0.1667, 0.3412], ["H", 0.3333, 0.5, 0.3412], ["H", 0.5, 0.8333, 0.3412], ["H", 0.6667, 0.6667, 0.3412], ["H", 0.6667, 0.1667, 0.3412], ["H", 0.8333, 0.5, 0.3412], ["H", 0.0, 0.8333, 0.3412], ["H", 1.0, 0.3333, 0.3412], ["Ga", 0.0045, 0.5025, 0.0008], ["Ga", 0.1683, 0.8363, 0.0002], ["Ga", 0.9992, 0.9993, 0.9993], ["Ga", 0.1664, 0.3343, 0.0005], ["Ga", 0.3366, 0.6718, 0.9984], ["Ga", 0.3327, 0.1686, 0.9982], ["Ga", 0.5045, 0.5016, 0.9994], ["Ga", 0.6682, 0.8347, 0.9996], ["Ga", 0.5014, 0.0056, 0.0022], ["Ga", 0.6698, 0.3359, 0.9998], ["Ga", 0.8349, 0.6695, 0.9994], ["Ga", 0.8332, 0.1695, 0.0011], ["N", 0.17, 0.669, 0.0134], ["N", 0.3327, 0.0049, 0.0141], ["N", 0.1657, 0.1665, 0.0131], ["N", 0.3366, 0.5038, 0.0119], ["N", 0.503, 0.8367, 0.0134], ["N", 0.5011, 0.3329, 0.0129], ["N", 0.6676, 0.6683, 0.0138], ["N", 0.8341, 0.0027, 0.0132], ["N", 0.6678, 0.171, 0.0145], ["N", 0.8368, 0.5033, 0.0133], ["N", 0.0014, 0.8345, 0.0135], ["N", 0.0021, 0.3351, 0.0143], ["Ga", 0.1674, 0.6672, 0.0551], ["Ga", 0.3328, 0.0012, 0.0553], ["Ga", 0.1666, 0.1661, 0.0549], ["Ga", 0.3342, 0.5011, 0.0546], ["Ga", 0.5005, 0.8334, 0.0551], ["Ga", 0.4999, 0.3327, 0.0548], ["Ga", 0.6669, 0.6668, 0.0551], ["Ga", 0.8335, 0.0001, 0.055], ["Ga", 0.6668, 0.1676, 0.0558], ["Ga", 0.8338, 0.5007, 0.0551], ["Ga", 0.0001, 0.8333, 0.0551], ["Ga", 0.0004, 0.3336, 0.0556], ["N", 0.0, 0.5, 0.069], ["N", 0.1667, 0.8333, 0.069], ["N", 0.0, 0.0, 0.069], ["N", 0.1667, 0.3333, 0.069], ["N", 0.3333, 0.6667, 0.069], ["N", 0.3333, 0.1667, 0.069], ["N", 0.5, 0.5, 0.069], ["N", 0.6667, 0.8333, 0.069], ["N", 0.5, 0.0, 0.069], ["N", 0.6667, 0.3333, 0.069], ["N", 0.8333, 0.6667, 0.069], ["N", 0.8333, 0.1667, 0.069], ["Ga", 0.0, 0.5, 0.1107], ["Ga", 0.1667, 0.8333, 0.1107], ["Ga", 0.0, 0.0, 0.1107], ["Ga", 0.1667, 0.3333, 0.1107], ["Ga", 0.3333, 0.6667, 0.1107], ["Ga", 0.3333, 0.1667, 0.1107], ["Ga", 0.5, 0.5, 0.1107], ["Ga", 0.6667, 0.8333, 0.1107], ["Ga", 0.5, 0.0, 0.1107], ["Ga", 0.6667, 0.3333, 0.1107], ["Ga", 0.8333, 0.6667, 0.1107], ["Ga", 0.8333, 0.1667, 0.1107], ["N", 0.1667, 0.6667, 0.1244], ["N", 0.3333, 1.0, 0.1244], ["N", 0.1667, 0.1667, 0.1244], ["N", 0.3333, 0.5, 0.1244], ["N", 0.5, 0.8333, 0.1244], ["N", 0.5, 0.3333, 0.1244], ["N", 0.6667, 0.6667, 0.1244], ["N", 0.8333, 1.0, 0.1244], ["N", 0.6667, 0.1667, 0.1244], ["N", 0.8333, 0.5, 0.1244], ["N", 0.0, 0.8333, 0.1244], ["N", 1.0, 0.3333, 0.1244], ["Ga", 0.1667, 0.6667, 0.1661], ["Ga", 0.3333, 1.0, 0.1661], ["Ga", 0.1667, 0.1667, 0.1661], ["Ga", 0.3333, 0.5, 0.1661], ["Ga", 0.5, 0.8333, 0.1661], ["Ga", 0.5, 0.3333, 0.1661], ["Ga", 0.6667, 0.6667, 0.1661], ["Ga", 0.8333, 1.0, 0.1661], ["Ga", 0.6667, 0.1667, 0.1661], ["Ga", 0.8333, 0.5, 0.1661], ["Ga", 0.0, 0.8333, 0.1661], ["Ga", 1.0, 0.3333, 0.1661], ["N", 0.0, 0.5, 0.1797], ["N", 0.1667, 0.8333, 0.1797], ["N", 0.0, 0.0, 0.1797], ["N", 0.1667, 0.3333, 0.1797], ["N", 0.3333, 0.6667, 0.1797], ["N", 0.3333, 0.1667, 0.1797], ["N", 0.5, 0.5, 0.1797], ["N", 0.6667, 0.8333, 0.1797], ["N", 0.5, 0.0, 0.1797], ["N", 0.6667, 0.3333, 0.1797], ["N", 0.8333, 0.6667, 0.1797], ["N", 0.8333, 0.1667, 0.1797], ["Ga", 0.0, 0.5, 0.2214], ["Ga", 0.1667, 0.8333, 0.2214], ["Ga", 0.0, 0.0, 0.2214], ["Ga", 0.1667, 0.3333, 0.2214], ["Ga", 0.3333, 0.6667, 0.2214], ["Ga", 0.3333, 0.1667, 0.2214], ["Ga", 0.5, 0.5, 0.2214], ["Ga", 0.6667, 0.8333, 0.2214], ["Ga", 0.5, 0.0, 0.2214], ["Ga", 0.6667, 0.3333, 0.2214], ["Ga", 0.8333, 0.6667, 0.2214], ["Ga", 0.8333, 0.1667, 0.2214], ["N", 0.1667, 0.6667, 0.2351], ["N", 0.3333, 1.0, 0.2351], ["N", 0.1667, 0.1667, 0.2351], ["N", 0.3333, 0.5, 0.2351], ["N", 0.5, 0.8333, 0.2351], ["N", 0.5, 0.3333, 0.2351], ["N", 0.6667, 0.6667, 0.2351], ["N", 0.8333, 1.0, 0.2351], ["N", 0.6667, 0.1667, 0.2351], ["N", 0.8333, 0.5, 0.2351], ["N", 0.0, 0.8333, 0.2351], ["N", 1.0, 0.3333, 0.2351], ["H", 0.3333, 1.0, 0.2568], ["H", 0.1667, 0.1667, 0.2568], ["H", 0.3333, 0.5, 0.2568], ["H", 0.5, 0.8333, 0.2568], ["H", 0.6667, 0.6667, 0.2568], ["H", 0.6667, 0.1667, 0.2568], ["H", 0.8333, 0.5, 0.2568], ["H", 0.0, 0.8333, 0.2568], ["H", 1.0, 0.3333, 0.2568], ["O", 0.006, 0.0807, 0.8624], ["O", 0.8162, 0.63, 0.8599], ["Nb", 0.0345, 0.6496, 0.7827], ["Nb", 0.0015, 0.8233, 0.6639], ["O", 0.1539, 0.0935, 0.744], ["Nb", 0.2575, 0.5562, 0.7698], ["O", 0.3843, 0.7134, 0.7879], ["O", 0.6305, 0.2333, 0.7503], ["O", 0.1444, 0.6249, 0.7527], ["O", 0.7722, 0.9174, 0.905], ["O", 0.2678, 0.5838, 0.8481], ["Nb", 0.0823, 0.129, 0.6693], ["O", 0.5991, 0.945, 0.8052], ["O", 0.7856, 0.1052, 0.6371], ["O", 0.6118, 0.9231, 0.6883], ["O", 0.0103, 0.4861, 0.9609], ["O", 0.3211, 0.6162, 0.6372], ["O", 0.6482, 0.3601, 0.6382], ["O", 0.317, 0.1872, 0.9588], ["Nb", 0.6143, 0.8955, 0.8848], ["O", 0.1832, 0.8622, 0.6387], ["O", 0.8225, 0.6733, 0.9602], ["O", 0.2932, 0.8952, 0.9054], ["O", 0.3567, 0.1745, 0.6366], ["O", 0.1512, 0.3612, 0.8759], ["Al", 0.485, 0.6414, 0.6492], ["O", 0.7341, 0.658, 0.9125], ["Nb", 0.1931, 0.9783, 0.768], ["Nb", 0.3586, 0.5091, 0.8738], ["Nb", 0.6237, 0.0902, 0.828], ["O", 0.1941, 0.0171, 0.6794], ["O", 0.9924, 0.8583, 0.9026], ["O", 0.9458, 0.3379, 0.8465], ["Nb", 0.3422, 0.9871, 0.8705], ["O", 0.8634, 0.7099, 0.637], ["O", 0.3789, 0.6148, 0.7343], ["O", 0.2389, 0.8369, 0.7936], ["Nb", 0.6606, 0.4912, 0.935], ["Nb", 0.4278, 0.9114, 0.7812], ["O", 0.1682, 0.9319, 0.857], ["O", 0.4682, 0.0689, 0.8052], ["O", 0.4305, 0.4088, 0.8573], ["Nb", 0.46, 0.8038, 0.7096], ["O", 0.3408, 0.8561, 0.6919], ["Nb", 0.9695, 0.2192, 0.8743], ["Al", 0.1038, 0.0244, 0.8841], ["O", 0.1834, 0.3571, 0.7372], ["O", 0.4874, 0.9825, 0.6392], ["Nb", 0.8275, 0.8386, 0.9376], ["O", 0.8559, 0.5063, 0.7716], ["Nb", 0.0783, 0.5298, 0.8423], ["O", 0.4242, 0.3802, 0.7411], ["O", 0.0421, 0.0295, 0.6343], ["O", 0.5105, 0.8917, 0.7449], ["Nb", 0.7934, 0.3129, 0.7652], ["Nb", 0.9145, 0.6629, 0.8897], ["Nb", 0.3406, 0.996, 0.6658], ["O", 0.3462, 0.4409, 0.9114], ["Nb", 0.5, 0.3292, 0.6602], ["O", 0.3497, 0.71, 0.9594], ["Al", 0.1573, 0.4736, 0.6527], ["O", 0.8369, 0.4937, 0.9161], ["O", 0.9984, 0.7145, 0.6902], ["O", 0.1639, 0.3262, 0.961], ["O", 0.9886, 0.1996, 0.6895], ["O", 0.0193, 0.8066, 0.7694], ["O", 0.2998, 0.1422, 0.8879], ["O", 0.0953, 0.1417, 0.9132], ["O", 0.5132, 0.1745, 0.8589], ["O", 0.9066, 0.2721, 0.9081], ["O", 0.3447, 0.9863, 0.7509], ["Al", 0.0483, 0.3389, 0.7132], ["O", 0.7353, 0.0719, 0.8613], ["O", 0.4864, 0.0161, 0.9632], ["O", 0.2708, 0.4052, 0.7889], ["O", 0.7576, 0.2297, 0.8038], ["O", 0.9213, 0.3186, 0.738], ["O", 0.2733, 0.2872, 0.6854], ["O", 0.529, 0.9157, 0.9146], ["O", 0.0103, 0.6393, 0.8226], ["O", 0.6151, 0.807, 0.6367], ["O", 0.9475, 0.947, 0.6832], ["O", 0.4896, 0.4924, 0.6366], ["O", 0.2703, 0.1434, 0.7912], ["Nb", 0.2443, 0.2687, 0.9344], ["Nb", 0.3657, 0.4549, 0.707], ["O", 0.4627, 0.6424, 0.6862], ["O", 0.5116, 0.6976, 0.878], ["O", 0.1967, 0.8454, 0.9615], ["O", 0.53, 0.4542, 0.6909], ["Nb", 0.8665, 0.3529, 0.9402], ["Al", 0.6402, 0.9703, 0.6518], ["Al", 0.4612, 0.2853, 0.8757], ["O", 0.4792, 0.1679, 0.6814], ["O", 0.8218, 0.2001, 0.9629], ["O", 0.6868, 0.8285, 0.9603], ["O", 0.9728, 0.9671, 0.9604], ["Nb", 0.3549, 0.8662, 0.943], ["O", 0.5294, 0.4886, 0.9605], ["O", 0.1039, 0.5104, 0.799], ["O", 0.1451, 0.314, 0.6391], ["Nb", 0.271, 0.274, 0.7633], ["O", 0.7022, 0.3624, 0.9599], ["O", 0.0507, 0.6098, 0.8761], ["O", 0.4642, 0.9208, 0.857], ["O", 0.0277, 0.4959, 0.6382], ["O", 0.1814, 0.4712, 0.6905], ["O", 0.5514, 0.3649, 0.9072]]}, "definitions": "The barrier for holes is the channel's valence edge less the insulator's, and that for electrons is the insulator's conduction edge less the channel's. By our own rule, the glass's valence edge passes over one filled level for every 20 anions, which in oxides usually puts it 0.2 to 0.7 eV under the highest, and with nitrogen can put it further. Its conduction edge passes over up to as many empty levels that are spread over fewer than ten atoms.", "run_times": ["r²SCAN and HSE06 on the channel's crystal (4 atoms): 11 s on 16 vCPUs (Intel Xeon).", "melt, quench and vibrations of the glass with PET-MAD, 6 runs (99 atoms): 1,536 to 2,650 s each on 4 vCPUs (AMD EPYC).", "r²SCAN relaxation of the glass in the DFT code, 6 runs (99 atoms): 315 to 1,066 s each on 16 vCPUs (AMD EPYC, Intel Xeon).", "levels of the glass in the DFT code, once with HSE06 and twice with dielectric-dependent PBE0, 6 runs (99 atoms): 378 to 609 s each on 16 vCPUs (AMD EPYC, Intel Xeon).", "melt and quench of the insulator on the channel with PET-MAD, 10 runs (276 atoms): 910 to 1,704 s each on 16 vCPUs (AMD EPYC, Intel Xeon).", "r²SCAN relaxation of the stack in the DFT code, 10 runs (366 atoms): 404 to 1,589 s each on 16 vCPUs (AMD EPYC, Intel Xeon)."]}